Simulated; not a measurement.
{"formula": "BiCuOSe", "space_group": "P4/nmm", "property": "the gap in a hybrid whose exact exchange follows the crystal's screening at every distance", "method": {"name": "a range-separated dielectric-dependent hybrid, starting from the crystal as relaxed in r²SCAN", "program": "dft", "run_in": "DD-RSH-CAM", "by_quantity": ["band gap: DD-RSH-CAM; without spin–orbit coupling, which may invert its bands"], "in_general": "DD-RSH-CAM (Chen et al., 2018, Phys. Rev. Materials 2, 073803) has full exact exchange at short range, and at long range a share 1/ε∞, by r²SCAN. Elements beyond Ni bring spin–orbit coupling, except beside some lanthanides. Zero-point motion is omitted. On 37 semiconductors without O or Cu, at measured cells, its mean error was 0.16 eV, and plain HSE06's 0.22. Many oxides' gaps are 0.5 to 1 eV too wide. The DFT code gives the permittivity, the screening and the levels. Our own scripts fit the range, and find the band edges, taking levels between the k-mesh's points from a like hybrid of shorter range.", "caveats": ["In our tests DD-RSH-CAM gives Cu₂O its measured gap, but makes those of CuCl, CuBr and CuI 0.5 to 0.8 eV too wide."]}, "notes": ["The DFT code calculated the crystal as relaxed in r²SCAN, with no atom moved, and made its orbitals self-consistent in the dielectric-dependent hybrid DD-RSH-CAM. Here its share of exact exchange falls from 100% at short range to 7.7% at long range, and the rest is PBE's. The share is half way down when two electrons are 0.36 Å apart.", "In our tests DD-RSH-CAM gives Cu₂O its measured gap, but makes those of CuCl, CuBr and CuI 0.5 to 0.8 eV too wide."], "caution": "Some of these results are doubtful; see the notes after them.", "structure": {"origin_choice": 2, "cell": {"a": 3.916, "c": 9.035}, "sites": [["Bi", "2c", 0.25, 0.25, 0.3612], ["Cu", "2a", 0.75, 0.25, 0], ["O", "2b", 0.75, 0.25, 0.5], ["Se", "2c", 0.25, 0.25, 0.8276]], "relaxed_in": "r²SCAN", "starting_structure": "a calculated one from the Materials Project"}, "values": {"band_gap_by_DD-RSH-CAM_in_eV": null, "excess_of_the_least_direct_gap_over_the_band_gap_by_DD-RSH-CAM_in_eV": null, "electronic_permittivity_by_r²SCAN": 12.93, "inverse_range_of_the_screening_in_Å⁻¹": 1.31}, "notes_on_the_results": {"notes": ["The share at long range is the inverse of the electronic permittivity, which by perturbation theory in r²SCAN is 12.9, the mean of the principal values 11.7, 13.5 and 13.5.", "The inverse range, μ = 1.31 Å⁻¹, is fitted to the screening, as calculated at 574 wavevectors in the random-phase approximation on r²SCAN's bands.", "Band gap in DD-RSH-CAM, without spin–orbit coupling: 1.26 eV, indirect, from a point near k = (0.19, 0.17, 0.01) to Z. The least direct gap is 1.37 eV, at Z. Here k is in the reciprocal axes of the conventional cell.", "The gap with the coupling isn't given. The coupling leaves r²SCAN with a gap of only 0.21 eV, so this calculation can't rule out that it inverts the bands, which this hybrid would misjudge."]}, "run_times": {"this_calculation": ["r²SCAN DFPT permittivity and Born charges with their ground state (8 atoms, 256 k-points, 1,014-point k-mesh for the density and further k-points of its own for the field's response): 49 s on 16 vCPUs (AMD EPYC).", "RPA@r²SCAN dielectric matrix at one q-point with its ground state (8 atoms, 4 k-points, 1,244 empty bands, 150 eV screening cutoff): 21 s on 16 vCPUs (Intel Xeon).", "DD-RSH-CAM single point (8 atoms, 147 k-points): 63 s on 16 vCPUs (Intel Xeon).", "DD-RSH-CAM's screened stand-in single point with band energies (8 atoms, 147 k-points, bands at 8 k-points): 4.1 min on 16 vCPUs (Intel Xeon).", "Together these used 1.7 vCPU-hours."]}}